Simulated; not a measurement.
{"formula": "Pu2Br3F", "space_group": "C2/m", "property": "orbital make-up of the electronic states", "method": {"name": "r²SCAN+U (U = 1 eV on Pu), with Löwdin's projections of the states", "program": "dft", "known_error": "We haven't tested it with a U on an f shell, and without a U another choice of orbitals often changes a share by 10 to 60% of itself, and typically moves a centre by 0.1 eV, or by 0.3 for an early metal's d and 0.7 for a metal's p."}, "notes": ["The DFT code projects the states on free atoms' orbitals, made orthogonal by Löwdin's method, and our own script averages over energy, so counts and shares are approximate.", "A shell's centre is the mean energy of the middle 80% of its filled states, over all its element's atoms, and its marks are the means around their 10% and 90% points. Its count includes its share of the bonds, so a formally empty shell has one too.", "What a shell has below the lowest energy that is counted, as in the 2s bands of N, O and F, is left out, so its count can be short.", "Energies are from the valence-band top, and states are counted down to −12 eV. A shell may have gaps between its marks, so its centre is a mean and needn't be a level. Weight in a distant band can pull a mark far out, and the centre too.", "The U lowers the filled states of the shell that it acts on and raises the empty ones, so these figures depend on its size.", "In reality the 5f states of Pu are much changed by spin–orbit coupling and by correlation, which are left out, so their figures are only a rough guide.", "The shares of the highest filled and the lowest empty state are means over any states that are degenerate with them. Those within 0.3 eV can differ, since a flatter band nearby can outweigh that state.", "The rest of the states lies in shells that aren't named, such as most elements' outer s, or in no orbital, as between the atoms. At the lowest empty state it is so large that the named shells are a poor description. Most metals' empty p shells aren't projected on, so their neighbours' counts and shares take in part of that weight.", "The d shell of Pu is wide enough to take in part of the neighbours' states, so its weight in the filled states can be too high.", "These states are calculated without spin–orbit coupling, which would split Br 4p.", "The remaining notes are on the crystal's structure and ground state.", "With spin–orbit coupling a gap in r²SCAN+U is usually too narrow, so it needn't be nearer the real one than the gap without.", "r²SCAN+U can choose the wrong magnetic order, or give one to a crystal that really has none."], "caution": "The crystal's structure or ground state is in some doubt; see the notes after the results.", "structure": {"cell": {"a": 14.956, "b": 4.388, "c": 11.82, "beta": 116.8}, "sites": [["Pu", "4i", 0.1437, 0, -0.0281], ["Pu", "4i", 0.2447, 0, 0.6791], ["Br", "4i", 0.0844, 0, 0.1886], ["Br", "4i", 0.366, 0, 0.2198], ["Br", "4i", 0.359, 0, 0.517], ["F", "4i", 0.3004, 0, 0.9197]], "relaxed_in": "r²SCAN+U (U = 1 eV on Pu)", "starting_structure": "a calculated one from the Alexandria database"}, "values": {"filled_shells": {"Pu 6d": {"electrons_per_atom": 1.0, "centre_eV": -5.76, "lower_mark_eV": -8.2, "upper_mark_eV": -2.1}, "Pu 5f": {"electrons_per_atom": 5.9, "centre_eV": -0.64, "lower_mark_eV": -1.3, "upper_mark_eV": -0.2}, "Br 4p": {"electrons_per_atom": 5.3, "centre_eV": -5.3, "lower_mark_eV": -6.2, "upper_mark_eV": -4.4}, "F 2p": {"electrons_per_atom": 5.5, "centre_eV": -8.1, "lower_mark_eV": -8.4, "upper_mark_eV": -7.0}}, "shares_within_0.3_eV_of_the_valence_band_top_percent": {"Pu 5f": 96, "Pu 6d": 2, "Br 4p": 2, "the rest": 1}, "shares_within_0.3_eV_of_the_conduction_band_bottom_percent": {"Pu 6d": 62, "Pu 5f": 20, "Br 4p": 5, "F 2p": 2, "the rest": 12}, "shares_of_the_highest_filled_state_percent": {"Pu 5f": 95, "Br 4p": 3, "Pu 6d": 1, "F 2p": 1}, "shares_of_the_lowest_empty_state_percent": {"Pu 6d": 15, "Pu 5f": 8, "Br 4p": 3, "F 2p": 1, "the rest": 73}, "other_spins_edge_below_the_valence_band_top_eV": 4.01, "other_spins_edge_above_the_conduction_band_bottom_eV": 0.67, "top_and_bottom_have_opposite_spins": false}, "ground_state": {"method": "r²SCAN+U", "program": "dft", "energy_above_hull_meV_per_atom": 22, "magnetic_order": "ferromagnetic"}, "notes_on_the_results": {"notes": ["The remaining notes are on the crystal's structure and ground state.", "The crystal's relaxation moved far from the starting structure.", "The lowest calculated mixture of competing phases rests on the fitted energy of Pu, with which that metal's compounds can be off by 1 eV for each of its atoms. Alloys and other metal-rich compounds of Pu are left out in r²SCAN+U, and one of them might lower the mixture.", "The ground state's moments on plutonium are the spins alone, without the orbital moments that spin–orbit coupling brings. The real moments on plutonium, and their order, may be quite different, or they may vanish.", "The electrons with a U may settle in several states, and this is the lowest that a search found in this cell."]}, "run_times": {"this_property": ["r²SCAN+U single point with density of states (12 atoms, 7×7×7 k-mesh, 14×14×14 k-mesh for the density of states, spin-polarised): 9.3 min on 16 vCPUs (Intel Xeon)."]}}